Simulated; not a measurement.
{"formula": "Ba2MgSbO6", "space_group": "Fm-3m", "property": "Mössbauer parameters", "of": {"nucleus": "121Sb"}, "method": {"name": "r²SCAN", "program": "dft", "known_error": "In our tests its isomer shifts missed 16 measured ones by 0.5 mm/s on average, and its quadrupole couplings missed 83 measured ones of various elements, three of them Sb's, by 10% in the median."}, "notes": ["The parameters are for atoms at rest. Velocities are for the γ ray of 37.13 keV.", "The hyperfine field rests on the calculated magnetic order, leaves out its orbital and dipolar parts, and isn't given as a value. At Sb in Pd₂MnSb it was 15% too large (Phys. Rev. C 13, OSTI 7362589).", "The isomer shift is against InSb, from the density at the nucleus by a straight line that is fitted to the measured shifts of 16 sites. In our tests that line put InSb itself at +0.47 mm/s, and not at zero. How well it ranks similar crystals hasn't been tested.", "The values leave out spin–orbit coupling.", "The remaining notes are on the crystal's structure and ground state.", "r²SCAN can give a metal moments that are too large, or that the real one lacks, and can choose the wrong order."], "caution": "The crystal's structure or ground state is in some doubt; see the notes after the results.", "structure": {"cell": {"a": 8.194}, "sites": [["Ba", "8c", 0.25, 0.25, 0.25], ["Mg", "4a", 0, 0, 0], ["Sb", "4b", 0.5, 0.5, 0.5], ["O", "24e", 0.2573, 0, 0]], "relaxed_in": "r²SCAN", "starting_structure": "a calculated one from the Open Quantum Materials Database"}, "values": {"sites": {"Sb": {"isomer_shift_mm_per_s": 8.44, "quadrupole_coupling_mm_per_s": 0, "contact_hyperfine_field_T": null}}}, "ground_state": {"method": "r²SCAN", "program": "dft", "energy_above_hull_meV_per_atom": 42, "magnetic_order": "ferromagnetic"}, "notes_on_the_results": {"notes": ["At Sb the calculation gives a contact hyperfine field of −11.2 T, counted as positive along the crystal's net spin moment.", "By Löwdin's projections, Sb's valence shell holds 0.93 s and 1.79 p electrons. These counts move charge from anions to cations, so they compare only between sites with like neighbours, and to about 0.03 electron. In a few test crystals an s electron was worth about −19 mm/s of shift, and a p electron +1.", "The remaining notes are on the crystal's structure and ground state.", "The crystal's carriers and moments are those of holes in its anions' p bands. A functional without exact exchange spreads such holes too far, and so can a hybrid on the same symmetric structure. A real crystal would probably trap them, on single anions or in bonds between two, and not be a magnetic metal."]}, "run_times": {"this_property": ["r²SCAN single point with electric field gradients (10 atoms, 14×14×14 k-mesh, spin-polarised): 21 s on 16 vCPUs (AMD EPYC).", "r²SCAN single point with electric field gradients (10 atoms, 11×11×11 k-mesh, spin-polarised): 35 s on 4 vCPUs (AMD EPYC).", "r²SCAN single point (10 atoms, 9×9×9 k-mesh, spin-polarised): 35 s on 4 vCPUs (AMD EPYC).", "Together these used 10 vCPU-minutes."]}}